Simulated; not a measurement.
{"material": "amorphous SiO₂/largely crystalline HfO₂ with an oxide layer of 75% V and 25% Be", "family": "dipole layers between amorphous silica and largely crystalline hafnia", "design": {"dopant": "Be", "codopant": "V", "share": 75}, "added_cations_1e14_per_cm2": {"Be": 1.81, "V": 5.44}, "method": "Learned potentials made this structure. NEP89 quenched the two films, and PET-MAD relaxed them, and then, with every mass set to 25 u, melted the middle of the stack at 5000 K, held it at 3200 K for 4.5 ps, cooled it to 1400 K in 9 ps and then to 100 K, and relaxed it. r²SCAN at 500 eV (PAW, Γ point, dipole correction) then relaxed it for up to 12 steps, towards 0.12 eV/Å. Atoms tagged 0 stayed where the potentials put them, and those tagged 2 moved as one body. The undoped stacks' and crystalline oxides' values were calculated beforehand in the DFT code, with the same PAW files. A threshold shift is the vacuum step of a blank, which is the same stack with a layer of HfO₂, less this stack's.", "check_against_measurements": "This method missed its check: for six elements, differences between mean shifts were 0.32 V off, where 0.25 was allowed and predicting no change gives 0.44. That supports a large change's direction, and not its size. The other quantities are unchecked. No measured shift was compared for Be. No measured shift was compared for V.", "limits": "There is no silicon channel, gate metal or fixed charge, and the layer was put at the interface by hand. The potentials have no explicit long-range electrostatics. PET-MAD's energies favour large dipoles more than r²SCAN's do, so it probably exaggerates differences between layers. The slab's free faces can set its gap. The melt's height is fixed by an assumed volume for each oxide, which the added thickness mostly repeats.", "note": "This is one small glass. Its step scatters from glass to glass by 0.6 to 1.2 V, depending on the layer, so only the mean of many is a prediction. A state's shares are as the DFT code divides it among the atoms, and another division would give other shares.", "zero_of_the_shifts": "The blank only adds HfO₂ to HfO₂, which should shift nothing, yet its vacuum step lies 0.26 ± 0.05 V from that of the stack with no layer, for an unknown cause. So the zero of these shifts is unsure by about that much, and those from the blank were mostly more negative than the measured ones.", "threshold_shift_of_all_cells_V": {"mean": 0.0, "standard_error": 0.072, "cells": 127, "mean_from_the_stack_with_no_layer": 0.265}, "r2SCAN": {"vacuum_step_hafnia_less_silica_eV": -1.969, "slab_gap_eV": 1.774, "highest_filled_state_shares": {"Si": 0.01, "O": 0.92, "Hf": 0.03, "V": 0.02, "Be": 0.02}, "lowest_empty_state_shares": {"Si": 0.0, "O": 0.26, "Hf": 0.03, "V": 0.71, "Be": 0.0}, "threshold_shift_V": -0.123, "largest_force_left_eV_per_angstrom": 0.262, "dopants": {"Be": {"effective_coordination_number": 3.32, "oxygen_bond_angstrom": 1.588, "share_of_its_oxygens_on_Si": 0.14, "share_of_its_oxygens_on_Hf": 0.14}, "V": {"effective_coordination_number": 3.92, "oxygen_bond_angstrom": 1.721, "share_of_its_oxygens_on_Si": 0.08, "share_of_its_oxygens_on_Hf": 0.68}}, "Si_O_Si_bridges": 46, "oxygens_on_one_Si": 4, "O_O_bonds": 0}, "structure_from_the_learned_potentials": {"cell_angstrom": [10.5, 10.5, 29.0], "elements": "Si O Si Si Si O O O O Si O O Si O O O O O Si O O Si O O Si Si O Si O Si O O O O Si O O Si O Si O O O Si Si O Si Si Si O Si O O O Si O O O O O O O O Si O O O O O Si O O O Hf Hf Hf Hf Hf Hf O Hf O Hf O O O O O Hf Hf O O O O Hf O O O Hf O O O O O Hf O O O O Hf Hf Hf Hf O O O O O O O O Hf O Hf O O O Hf O O O O Hf O O O O Hf O Hf O O Hf O O V O Be O O V O O O O O O V O O O V O O V O O V Be", "tags": "1111011000111011111000110010011000100100011110010011110001100100001101111212212111112121222112222111121212112122121122111121122111221122222212221111111111111111111111111", "positions_angstrom": [[8.919, 8.61, 11.794], [9.162, 10.2, 11.866], [6.184, 7.541, 11.501], [2.333, 7.366, 9.353], [8.864, 7.868, 6.189], [10.396, 1.982, 11.597], [1.684, 6.191, 10.273], [5.533, 2.681, 6.526], [7.373, 4.471, 5.886], [2.384, 2.802, 8.742], [0.683, 7.935, 15.169], [9.318, 3.929, 10.181], [5.084, 4.81, 11.535], [10.433, 10.126, 8.417], [4.511, 10.109, 10.314], [8.794, 1.14, 9.646], [9.07, 8.121, 10.231], [3.306, 1.764, 9.551], [7.941, 7.449, 9.25], [9.747, 3.645, 5.238], [7.304, 3.575, 8.331], [9.928, 2.061, 5.618], [6.107, 5.986, 11.988], [9.922, 7.876, 12.82], [4.35, 5.27, 8.646], [6.373, 3.944, 7.037], [2.531, 8.576, 10.404], [0.784, 9.171, 7.405], [3.167, 4.187, 8.527], [1.993, 5.586, 11.76], [0.964, 4.336, 11.857], [6.188, 0.344, 5.508], [8.029, 0.079, 7.353], [1.421, 7.861, 8.091], [0.19, 3.369, 10.831], [2.064, 2.247, 7.279], [4.922, 0.519, 7.86], [6.24, 1.971, 11.742], [10.311, 8.581, 6.268], [8.949, 4.845, 6.019], [3.718, 6.763, 8.726], [0.96, 9.673, 17.149], [7.407, 8.269, 12.26], [8.544, 4.484, 8.893], [4.685, 0.922, 9.431], [1.906, 10.106, 6.722], [2.13, 1.106, 6.145], [9.031, 1.183, 11.256], [5.07, 1.144, 6.36], [5.334, 5.141, 7.378], [3.693, 9.208, 11.348], [4.724, 8.087, 11.874], [5.866, 1.746, 10.153], [7.954, 5.865, 9.424], [7.746, 10.481, 5.747], [3.649, 1.097, 5.562], [9.071, 6.394, 5.514], [5.197, 4.831, 9.931], [5.579, 3.416, 12.164], [9.815, 1.931, 7.247], [0.899, 1.515, 5.147], [5.853, 0.757, 12.675], [9.45, 4.824, 7.576], [9.256, 0.728, 8.186], [8.181, 7.773, 7.674], [7.981, 8.925, 5.308], [3.533, 5.116, 11.927], [7.853, 2.096, 11.84], [8.751, 1.072, 5.03], [0.348, 7.012, 13.83], [6.489, 7.815, 9.9], [1.042, 3.051, 9.519], [2.474, 7.604, 17.193], [6.974, 9.123, 23.541], [0.787, 1.143, 16.474], [8.724, 6.539, 22.442], [5.221, 1.288, 22.439], [3.617, 1.892, 19.124], [5.221, 6.537, 22.443], [3.59, 5.164, 17.658], [9.096, 2.54, 18.948], [1.668, 6.213, 20.239], [1.719, 4.002, 17.668], [1.364, 8.887, 20.186], [1.72, 10.418, 23.91], [8.62, 6.507, 20.18], [10.476, 5.131, 21.962], [6.305, 5.206, 18.341], [10.473, 9.126, 23.541], [1.721, 6.538, 22.446], [10.469, 10.38, 21.957], [2.135, 0.959, 20.222], [5.386, 6.226, 20.422], [3.47, 10.375, 21.955], [10.472, 3.874, 23.543], [6.973, 2.401, 22.151], [1.72, 2.724, 23.967], [3.732, 10.295, 18.385], [10.33, 5.937, 19.295], [2.731, 3.704, 19.462], [8.556, 9.154, 19.665], [8.723, 7.975, 23.969], [5.194, 3.661, 20.2], [5.221, 10.416, 23.912], [6.922, 10.44, 19.736], [10.473, 7.656, 22.151], [7.998, 4.26, 14.902], [8.752, 5.84, 17.627], [8.72, 10.417, 23.916], [3.517, 5.629, 19.799], [8.723, 1.288, 22.441], [3.472, 9.124, 23.54], [10.341, 10.039, 19.778], [1.722, 7.978, 23.97], [5.172, 0.925, 20.267], [3.773, 7.736, 19.26], [6.974, 10.374, 21.956], [3.471, 7.65, 22.154], [9.315, 0.848, 15.836], [8.195, 8.381, 16.506], [10.207, 7.845, 18.378], [7.961, 7.606, 18.365], [10.472, 2.408, 22.148], [3.152, 9.477, 20.145], [0.085, 3.894, 18.998], [6.973, 7.65, 22.152], [8.719, 5.166, 23.913], [9.449, 4.735, 16.032], [8.719, 1.089, 20.363], [6.273, 9.441, 14.712], [5.222, 2.724, 23.966], [3.468, 5.123, 21.96], [4.297, 8.571, 17.447], [0.421, 3.213, 16.265], [6.97, 5.124, 21.958], [3.471, 2.401, 22.152], [5.22, 5.165, 23.915], [3.471, 3.872, 23.543], [8.724, 2.725, 23.969], [1.719, 1.29, 22.438], [3.597, 9.145, 15.58], [5.222, 7.975, 23.966], [6.972, 3.872, 23.541], [1.722, 5.167, 23.922], [5.734, 7.43, 16.644], [6.846, 8.05, 15.443], [10.406, 1.057, 18.437], [6.826, 5.144, 14.789], [7.895, 3.763, 19.959], [0.778, 5.745, 17.332], [5.178, 4.448, 17.217], [7.475, 0.928, 18.057], [3.047, 9.855, 12.684], [10.219, 5.72, 14.506], [8.396, 3.071, 17.129], [4.324, 0.933, 14.624], [7.035, 6.674, 14.502], [0.905, 8.002, 16.902], [2.383, 2.037, 17.457], [6.218, 8.87, 18.731], [4.989, 2.836, 17.644], [3.165, 10.311, 14.41], [1.671, 0.57, 14.823], [5.52, 4.674, 15.61], [7.884, 1.511, 16.413], [6.733, 1.445, 15.267], [1.672, 6.621, 12.966], [6.463, 4.683, 20.12], [5.87, 0.496, 14.179]]}, "structure_after_r2SCAN": {"cell_angstrom": [10.5, 10.5, 29.0], "elements": "Si O Si Si Si O O O O Si O O Si O O O O O Si O O Si O O Si Si O Si O Si O O O O Si O O Si O Si O O O Si Si O Si Si Si O Si O O O Si O O O O O O O O Si O O O O O Si O O O Hf Hf Hf Hf Hf Hf O Hf O Hf O O O O O Hf Hf O O O O Hf O O O Hf O O O O O Hf O O O O Hf Hf Hf Hf O O O O O O O O Hf O Hf O O O Hf O O O O Hf O O O O Hf O Hf O O Hf O O V O Be O O V O O O O O O V O O O V O O V O O V Be", "tags": "1111011000111011111000110010011000100100011110010011110001100100001101111212212111112121222112222111121212112122121122111121122111221122222212221111111111111111111111111", "positions_angstrom": [[8.76, 8.722, 11.689], [9.059, 10.279, 11.887], [6.053, 7.569, 11.5], [2.326, 7.357, 9.324], [8.864, 7.868, 6.189], [10.316, 2.03, 11.641], [1.649, 6.203, 10.248], [5.533, 2.681, 6.526], [7.373, 4.471, 5.886], [2.384, 2.802, 8.742], [0.291, 8.086, 14.97], [9.305, 3.921, 10.164], [4.986, 4.851, 11.567], [10.433, 10.126, 8.417], [4.538, 10.088, 10.256], [8.781, 1.172, 9.64], [8.884, 8.286, 10.13], [3.28, 1.741, 9.55], [7.835, 7.446, 9.217], [9.747, 3.645, 5.238], [7.304, 3.575, 8.331], [9.928, 2.061, 5.618], [5.974, 6.032, 12.169], [9.783, 7.874, 12.576], [4.35, 5.27, 8.646], [6.373, 3.944, 7.037], [2.491, 8.601, 10.326], [0.784, 9.171, 7.405], [3.167, 4.187, 8.527], [1.91, 5.635, 11.751], [0.896, 4.382, 11.871], [6.188, 0.344, 5.508], [8.029, 0.079, 7.353], [1.421, 7.861, 8.091], [0.165, 3.384, 10.841], [2.064, 2.247, 7.279], [4.922, 0.519, 7.86], [6.13, 2.021, 11.69], [10.311, 8.581, 6.268], [8.949, 4.845, 6.019], [3.718, 6.763, 8.726], [0.123, 9.878, 17.092], [7.246, 8.41, 12.173], [8.539, 4.494, 8.884], [4.669, 0.929, 9.407], [1.906, 10.106, 6.722], [2.13, 1.106, 6.145], [8.951, 1.252, 11.254], [5.07, 1.144, 6.36], [5.334, 5.141, 7.378], [3.622, 9.259, 11.263], [4.591, 8.119, 11.879], [5.827, 1.81, 10.092], [7.979, 5.877, 9.451], [7.746, 10.481, 5.747], [3.649, 1.097, 5.562], [9.071, 6.394, 5.514], [5.181, 4.933, 9.978], [5.475, 3.452, 12.144], [9.815, 1.931, 7.247], [0.899, 1.515, 5.147], [5.583, 0.828, 12.566], [9.45, 4.824, 7.576], [9.256, 0.728, 8.186], [8.181, 7.773, 7.674], [7.981, 8.925, 5.308], [3.442, 5.157, 11.948], [7.739, 2.113, 11.847], [8.751, 1.072, 5.03], [0.16, 7.083, 13.653], [6.35, 7.686, 9.886], [1.067, 3.047, 9.572], [1.991, 8.109, 16.927], [6.423, 9.379, 23.159], [0.267, 1.355, 16.193], [8.173, 6.795, 22.06], [4.67, 1.543, 22.058], [3.183, 2.23, 18.655], [4.671, 6.792, 22.061], [3.147, 5.614, 17.222], [8.612, 2.794, 18.607], [1.134, 6.498, 19.899], [1.231, 4.306, 17.228], [0.938, 9.257, 19.876], [1.17, 10.674, 23.529], [8.003, 6.716, 19.861], [9.926, 5.386, 21.581], [5.864, 5.5, 17.975], [9.922, 9.382, 23.16], [1.171, 6.793, 22.065], [9.918, 10.636, 21.576], [1.786, 1.323, 19.758], [4.856, 6.435, 20.037], [2.92, 10.631, 21.574], [9.922, 4.13, 23.162], [6.423, 2.656, 21.77], [1.169, 2.98, 23.585], [3.297, 10.594, 17.874], [9.772, 6.122, 19.055], [2.295, 4.054, 18.978], [7.965, 9.373, 19.341], [8.173, 8.231, 23.587], [4.788, 3.82, 19.75], [4.671, 10.672, 23.53], [6.43, 10.739, 19.406], [9.923, 7.912, 21.77], [7.517, 4.62, 14.455], [8.315, 6.113, 17.306], [8.17, 10.672, 23.534], [2.974, 5.98, 19.387], [8.173, 1.544, 22.059], [2.922, 9.379, 23.158], [9.843, 10.074, 19.114], [1.171, 8.233, 23.588], [4.615, 1.146, 19.878], [3.296, 8.044, 18.905], [6.424, 10.629, 21.574], [2.921, 7.906, 21.772], [8.812, 1.156, 15.47], [7.949, 8.751, 16.433], [9.729, 8.044, 18.306], [7.341, 7.772, 18.138], [9.921, 2.664, 21.767], [2.705, 9.873, 19.719], [-0.369, 4.154, 18.583], [6.423, 7.906, 21.771], [8.169, 5.422, 23.531], [8.889, 4.968, 15.683], [8.153, 1.366, 19.975], [5.997, 9.908, 14.814], [4.672, 2.98, 23.584], [2.918, 5.379, 21.578], [3.968, 8.849, 17.148], [-0.096, 3.46, 15.927], [6.419, 5.38, 21.576], [2.921, 2.657, 21.77], [4.67, 5.421, 23.534], [2.92, 4.128, 23.161], [8.173, 2.98, 23.587], [1.169, 1.545, 22.056], [3.368, 9.132, 15.172], [4.672, 8.231, 23.585], [6.422, 4.128, 23.159], [1.171, 5.423, 23.541], [5.586, 7.703, 16.53], [6.649, 8.453, 15.346], [9.962, 1.406, 18.129], [6.422, 5.617, 14.213], [7.49, 4.097, 19.63], [0.36, 6.16, 17.09], [4.722, 4.898, 16.733], [6.946, 1.206, 17.68], [2.85, 10.003, 12.475], [10.018, 5.786, 14.285], [7.895, 3.358, 16.787], [3.884, 1.097, 14.481], [6.933, 7.126, 14.375], [0.396, 8.127, 16.706], [1.894, 2.342, 17.039], [5.642, 9.169, 18.484], [4.482, 3.285, 17.087], [2.801, 10.405, 14.198], [1.259, 0.5, 14.708], [5.098, 5.23, 15.14], [7.376, 1.821, 16.067], [6.225, 1.979, 14.929], [1.571, 6.712, 12.922], [5.988, 4.925, 19.727], [5.457, 0.789, 14.075]]}, "run_times": ["melt and quench of 2 cells with the learned potential PET-MAD, 64 runs (169 atoms): 3,076 to 5,686 s each on 4 vCPUs (AMD EPYC, Intel Xeon).", "r²SCAN relaxation, 127 runs (169 atoms): 107 to 1,197 s each on 16 vCPUs (AMD EPYC, Intel Xeon).", "HSE06 single point, 4 runs (169 atoms): 589 to 665 s each on 16 vCPUs (AMD EPYC)."]}